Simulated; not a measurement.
{"formula": "RbSO2F", "space_group": "P2_1/m", "property": "orbital make-up of the electronic states", "method": {"name": "r²SCAN, with Löwdin's projections of the states", "program": "our DFT code", "known_error": "In our tests on 61 crystals, our DFT code and VASP agreed within 0.05 eV on a centre and 1 point on a share nine times in ten, but another choice of orbitals often changes a share by 10 to 60% of itself, and typically moves a centre by 0.1 eV, or by 0.3 for an early metal's d and 0.7 for a metal's p."}, "notes": ["Our DFT code projects the states on free atoms' orbitals, made orthogonal by Löwdin's method, and our own script averages over energy, so counts and shares are approximate.", "A shell's centre is the mean energy of the middle 80% of its filled states, over all its element's atoms, and its marks are the means around their 10% and 90% points. Its count includes its share of the bonds, so a formally empty shell has one too.", "What a shell has below the lowest energy that is counted, as in the 2s bands of N, O and F, is left out, so its count can be short.", "Energies are from the valence-band top, and states are counted down to −12 eV, or −17 for Rb 4p. A shell may have gaps between its marks, so its centre is a mean and needn't be a level. Weight in a distant band can pull a mark far out, and the centre too.", "The shares of the highest filled and the lowest empty state are means over any states that are degenerate with them. Those within 0.3 eV can differ, since a flatter band nearby can outweigh that state.", "The rest of the states lies in shells that aren't named, such as most elements' outer s, or in no orbital, as between the atoms. Most metals' empty p shells aren't projected on, so their neighbours' counts and shares take in part of that weight.", "These states are calculated without spin–orbit coupling, which would split Rb 4p.", "The remaining notes are on the crystal's structure and ground state.", "The gap in r²SCAN is typically 20 to 30% too narrow, by our tests."], "structure": {"cell": {"a": 4.78, "b": 5.918, "c": 7.058, "beta": 106.19}, "sites": [["Rb", "2e", 0.1623, 0.25, 0.2852], ["S", "2e", 0.3966, 0.25, 0.8243], ["O", "4f", 0.3308, 0.0447, 0.7026], ["F", "2e", 0.7831, 0.25, 0.8737]], "relaxed_in": "r²SCAN", "starting_structure": "a calculated one from the Materials Project"}, "values": {"filled_shells": {"Rb 4p": {"electrons_per_atom": 6.0, "centre_eV": -8.41, "lower_mark_eV": -8.5, "upper_mark_eV": -8.1}, "S 3p": {"electrons_per_atom": 2.1, "centre_eV": -4.96, "lower_mark_eV": -7.7, "upper_mark_eV": -0.5}, "O 2p": {"electrons_per_atom": 4.8, "centre_eV": -2.86, "lower_mark_eV": -6.4, "upper_mark_eV": -0.7}, "F 2p": {"electrons_per_atom": 5.6, "centre_eV": -3.82, "lower_mark_eV": -7.1, "upper_mark_eV": -2.0}}, "shares_within_0.3_eV_of_the_valence_band_top_percent": {"O 2p": 53, "S 3p": 16, "F 2p": 10, "the rest": 21}, "shares_within_0.3_eV_of_the_conduction_band_bottom_percent": {"S 3p": 53, "O 2p": 25, "F 2p": 9, "the rest": 12}, "shares_of_the_highest_filled_state_percent": {"O 2p": 52, "S 3p": 17, "F 2p": 10, "the rest": 21}, "shares_of_the_lowest_empty_state_percent": {"S 3p": 53, "O 2p": 26, "F 2p": 9, "the rest": 13}}, "ground_state": {"method": "r²SCAN", "program": "our DFT code", "energy_above_hull_meV_per_atom": 53, "magnetic_order": "none"}, "notes_on_the_results": {"notes": ["The highest energy at which Rb 4p holds most of the states is −8.16 eV, and the next band begins 1.50 eV above that."]}, "run_times": {"this_property": ["Our DFT code, r²SCAN single point with density of states (10 atoms, 120 k-points, 960-point k-mesh for the density of states): 15 s on 16 vCPUs (AMD EPYC)."]}}